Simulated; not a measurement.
{"formula": "SrPd2Al3", "space_group": "Cmcm", "property": "orbital make-up of the electronic states", "method": {"name": "r²SCAN, with Löwdin's projections of the states", "program": "our DFT code", "known_error": "In our tests on 61 crystals, our DFT code and VASP agreed within 0.05 eV on a centre and 1 point on a share nine times in ten, but another choice of orbitals often changes a share by 10 to 60% of itself, and typically moves a centre by 0.1 eV, or by 0.3 for an early metal's d and 0.7 for a metal's p."}, "notes": ["Our DFT code projects the states on free atoms' orbitals, made orthogonal by Löwdin's method, and our own script averages over energy, so counts and shares are approximate.", "A shell's centre is the mean energy of the middle 80% of its filled states, over all its element's atoms, and its marks are the means around their 10% and 90% points. Its count includes its share of the bonds, so a formally empty shell has one too.", "Energies are from the Fermi level, and states are counted down to −12 eV, or −17 for Al 3p. A shell may have gaps between its marks, so its centre is a mean and needn't be a level. Weight in a distant band can pull a mark far out, and the centre too.", "Densities of states are of both spins, and are converged to about 5%, except beside narrow peaks and in dips. Those at the Fermi level are averaged over about 0.1 eV, so beside a steep edge they take in its tail.", "The rest of the states lies in shells that aren't named, such as most elements' outer s, or in no orbital, as between the atoms. Most metals' empty p shells aren't projected on, so their neighbours' counts and shares take in part of that weight.", "The empty d shell of Sr is projected on for the shares, and not for the counts.", "The d shell of Sr is wide enough to take in part of the neighbours' states, so its weight at the Fermi level can be too high."], "values": {"filled_shells": {"Pd 4d": {"electrons_per_atom": 9.3, "centre_eV": -3.92, "lower_mark_eV": -5.5, "upper_mark_eV": -2.4}, "Al 3p": {"electrons_per_atom": 2.4, "centre_eV": -2.93, "lower_mark_eV": -6.5, "upper_mark_eV": -0.4}}, "states_at_the_fermi_level_per_eV_per_atom": 0.41, "mean_states_per_eV_per_atom_in_ranges_from_the_fermi_level": {"−1.5 to 0 eV": 0.43, "−0.3 to 0 eV": 0.43, "0 to 0.3 eV": 0.37, "0 to 1.5 eV": 0.29}, "shares_at_the_fermi_level_percent": {"Al 3p": 51, "Sr 4d": 21, "Pd 4d": 17, "the rest": 11}, "states_at_the_fermi_level_per_eV_per_atom_of_its_element": {"Sr 4d": 0.53, "Pd 4d": 0.21, "Al 3p": 0.42}}, "structure": {"cell": {"a": 10.482, "b": 8.102, "c": 5.494}, "sites": [["Sr", "4c", 0, 0.156, 0.25], ["Pd", "8e", 0.2975, 0, 0], ["Al", "4c", 0, 0.5647, 0.25], ["Al", "8g", 0.1946, 0.7766, 0.25]], "relaxed_in": "r²SCAN", "starting_structure": "a calculated one from the Alexandria database"}, "ground_state": {"method": "r²SCAN", "program": "our DFT code", "energy_above_hull_meV_per_atom": 6, "magnetic_order": "none"}, "notes_on_the_results": {"notes": ["Within 1.5 eV of the Fermi level the density of states, per eV and atom and averaged over about 0.1 eV, is highest (0.51) at −0.40 eV. It stays above half of that from −1.98 to +0.97 eV, which reaches beyond those 1.5 eV. Within 1.5 eV of the Fermi level it is lowest (0.18) at +1.20 eV."]}, "run_times": {"this_property": ["Our DFT code, r²SCAN single point with density of states, 2 runs (12 atoms, 252 k-points, 1,200-point k-mesh for the density of states): 26 to 27 s each on 16 vCPUs (AMD EPYC).", "Of these, the runs added for the analysis of the shells (methods run: r²SCAN) used 6.9 vCPU-minutes.", "Of these, the runs added for the analysis of the Fermi level (methods run: r²SCAN) used 7.2 vCPU-minutes.", "A calculation may also rest on runs that weren't added for it."]}}